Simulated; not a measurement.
{"series": "decomposition of an adsorbed fragment, as the site changes (reaction: AsH* → As* + H*; crystal: Si; face: (001)-2×1; cover of the other sites: none; top layers: with its top layer of Ge)", "what_changes": "the site", "about": "These values are gathered from the members' own records, and the series may have further members that aren't given here. A pair of members is compared in the methods that have both. The methods disagree on it if two put it in opposite orders, each by more than any stated margin, and it's otherwise too close to tell if one is within that margin. Signs are counted likewise. A percentage is null where the mean size is within the margin. Agreement between methods doesn't show that they're right.", "quantities": [{"quantity": "the barrier from the lowest earlier minimum on the surface to the saddle, in eV", "methods_and_checks": ["Plane-wave PAW DFT on slabs in VASP 6.6.1, with no zero-point terms. A learned potential proposed the structures, r²SCAN+rVV10 converged them, and any other method is a single point on those. This sort of step missed our check against measurements. Against a barrier that we estimated from the measured lifetime of SiH₃ on Si(001) and an assumed prefactor, with zero-point terms added and the lowest of our mechanisms, r²SCAN+rVV10 was 0.34 eV too low (36% of its size). On the same structures the error was 0.34 eV (37%) in HSE06-D3(BJ), 0.53 eV (56%) in rev-vdW-DF2, 0.40 eV (43%) in RPBE. These checks, and any counts of repeated searches, are from calculations in our DFT code, another code. On our DFT code's structures for 81 cases, VASP's barriers and energies differed from that code's by a mean 0.016 eV in r²SCAN+rVV10 (1.4% of their mean size), by 0.009 eV or less in HSE06-D3(BJ) and RPBE (under 1%), and by 0.031 eV in rev-vdW-DF2 (3%). In the 38 quickest of 64 cases that were repeated whole, r²SCAN+rVV10's values differed by a median 0.013 eV (1%). But three of those searches ended with another path or site, and had values up to fourfold, or 1.5 eV, apart. RPBE has no dispersion term, so can put a state that dispersion binds, as it does a large adsorbed molecule, far too high. The methods' agreement is therefore also counted without it."], "members": [{"member": "bridging neighbouring atoms of two dimers in one row (Ge and Ge)", "r²SCAN+rVV10": 0.95, "HSE06-D3(BJ)": 1.11, "RPBE": 1.02}, {"member": "bridging the two atoms of one dimer (Ge and Ge)", "note": "Its own record lists a doubt.", "r²SCAN+rVV10": 0.97, "HSE06-D3(BJ)": 1.13, "RPBE": 0.96}], "agreement": {"margin": 0.03, "all methods but RPBE": {"on_each_member's_sign": {"agree": 2, "disagree": 0}, "on_each_pair's_order": {"agree": 0, "disagree": 0, "too_close_to_tell": 1}}, "all methods": {"on_each_member's_sign": {"agree": 2, "disagree": 0}, "on_each_pair's_order": {"agree": 0, "disagree": 0, "too_close_to_tell": 1}}, "HSE06-D3(BJ) against r²SCAN+rVV10": {"on_each_member's_sign": {"agree": 2, "disagree": 0}, "on_each_pair's_order": {"agree": 0, "disagree": 0, "too_close_to_tell": 1}, "mean_difference": 0.16, "mean_absolute_difference_as_percent_of_the_mean_size": 16.7, "mean_absolute_difference_in_changes_between_members_as_percent_of_their_mean_size": null}, "RPBE against r²SCAN+rVV10": {"on_each_member's_sign": {"agree": 2, "disagree": 0}, "on_each_pair's_order": {"agree": 0, "disagree": 0, "too_close_to_tell": 1}, "mean_difference": 0.03, "mean_absolute_difference_as_percent_of_the_mean_size": 4.2, "mean_absolute_difference_in_changes_between_members_as_percent_of_their_mean_size": null}}}, {"quantity": "the largest rise on the whole way from the reactants to the products, any desorption included, in eV", "methods_and_checks": ["Plane-wave PAW DFT on slabs in VASP 6.6.1, with no zero-point terms. A learned potential proposed the structures, r²SCAN+rVV10 converged them, and any other method is a single point on those. This sort of step missed our check against measurements. Against a barrier that we estimated from the measured lifetime of SiH₃ on Si(001) and an assumed prefactor, with zero-point terms added and the lowest of our mechanisms, r²SCAN+rVV10 was 0.34 eV too low (36% of its size). On the same structures the error was 0.34 eV (37%) in HSE06-D3(BJ), 0.53 eV (56%) in rev-vdW-DF2, 0.40 eV (43%) in RPBE. These checks, and any counts of repeated searches, are from calculations in our DFT code, another code. On our DFT code's structures for 81 cases, VASP's barriers and energies differed from that code's by a mean 0.016 eV in r²SCAN+rVV10 (1.4% of their mean size), by 0.009 eV or less in HSE06-D3(BJ) and RPBE (under 1%), and by 0.031 eV in rev-vdW-DF2 (3%). In the 38 quickest of 64 cases that were repeated whole, r²SCAN+rVV10's values differed by a median 0.013 eV (1%). But three of those searches ended with another path or site, and had values up to fourfold, or 1.5 eV, apart. RPBE has no dispersion term, so can put a state that dispersion binds, as it does a large adsorbed molecule, far too high. The methods' agreement is therefore also counted without it."], "members": [{"member": "bridging neighbouring atoms of two dimers in one row (Ge and Ge)", "r²SCAN+rVV10": 0.95, "HSE06-D3(BJ)": 1.11, "RPBE": 1.02}, {"member": "bridging the two atoms of one dimer (Ge and Ge)", "note": "Its own record lists a doubt.", "r²SCAN+rVV10": 0.97, "HSE06-D3(BJ)": 1.13, "RPBE": 0.96}], "agreement": {"margin": 0.03, "all methods but RPBE": {"on_each_member's_sign": {"agree": 2, "disagree": 0}, "on_each_pair's_order": {"agree": 0, "disagree": 0, "too_close_to_tell": 1}}, "all methods": {"on_each_member's_sign": {"agree": 2, "disagree": 0}, "on_each_pair's_order": {"agree": 0, "disagree": 0, "too_close_to_tell": 1}}, "HSE06-D3(BJ) against r²SCAN+rVV10": {"on_each_member's_sign": {"agree": 2, "disagree": 0}, "on_each_pair's_order": {"agree": 0, "disagree": 0, "too_close_to_tell": 1}, "mean_difference": 0.16, "mean_absolute_difference_as_percent_of_the_mean_size": 16.7, "mean_absolute_difference_in_changes_between_members_as_percent_of_their_mean_size": null}, "RPBE against r²SCAN+rVV10": {"on_each_member's_sign": {"agree": 2, "disagree": 0}, "on_each_pair's_order": {"agree": 0, "disagree": 0, "too_close_to_tell": 1}, "mean_difference": 0.03, "mean_absolute_difference_as_percent_of_the_mean_size": 4.2, "mean_absolute_difference_in_changes_between_members_as_percent_of_their_mean_size": null}}}, {"quantity": "the reaction energy, in eV", "methods_and_checks": ["Plane-wave PAW DFT on slabs in VASP 6.6.1, with no zero-point terms. A learned potential proposed the structures, r²SCAN+rVV10 converged them, and any other method is a single point on those. This sort of step missed our check against measurements. Against a barrier that we estimated from the measured lifetime of SiH₃ on Si(001) and an assumed prefactor, with zero-point terms added and the lowest of our mechanisms, r²SCAN+rVV10 was 0.34 eV too low (36% of its size). On the same structures the error was 0.34 eV (37%) in HSE06-D3(BJ), 0.53 eV (56%) in rev-vdW-DF2, 0.40 eV (43%) in RPBE. These checks, and any counts of repeated searches, are from calculations in our DFT code, another code. On our DFT code's structures for 81 cases, VASP's barriers and energies differed from that code's by a mean 0.016 eV in r²SCAN+rVV10 (1.4% of their mean size), by 0.009 eV or less in HSE06-D3(BJ) and RPBE (under 1%), and by 0.031 eV in rev-vdW-DF2 (3%). In the 38 quickest of 64 cases that were repeated whole, r²SCAN+rVV10's values differed by a median 0.013 eV (1%). But three of those searches ended with another path or site, and had values up to fourfold, or 1.5 eV, apart. RPBE has no dispersion term, so can put a state that dispersion binds, as it does a large adsorbed molecule, far too high. The methods' agreement is therefore also counted without it."], "members": [{"member": "bridging neighbouring atoms of two dimers in one row (Ge and Ge)", "r²SCAN+rVV10": -0.84, "HSE06-D3(BJ)": -0.82, "RPBE": -0.65}, {"member": "bridging the two atoms of one dimer (Ge and Ge)", "note": "Its own record lists a doubt.", "r²SCAN+rVV10": 0.26, "HSE06-D3(BJ)": 0.36}]}]}